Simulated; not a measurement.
{"formula": "MgCoSi", "space_group": "P4/nmm", "property": "electric field gradients and quadrupole couplings", "method": {"name": "r²SCAN", "program": "dft", "known_error": "In our tests on 74 crystals, 83 quadrupole couplings of various elements lay typically 10% from the measured ones, and within 25% four times in five, though small ones can be far off."}, "notes": ["The gradients are for atoms at rest. Vzz is the tensor's principal value of largest size. A coupling is the size of eQVzz/h, for the isotope's tabulated quadrupole moment Q (Stone, IAEA, INDC(NDS)-0833, 2021).", "The remaining notes are on the crystal's structure and ground state.", "r²SCAN puts the magnetic metals Cr, Fe and Co too low in energy beside many of their compounds, so one that has been made can seem unstable, most of all where that element is among its competing phases."], "caution": "Some of these results are doubtful; see the notes after them.", "structure": {"origin_choice": 2, "cell": {"a": 3.785, "c": 6.055}, "sites": [["Mg", "2c", 0.25, 0.25, 0.3285], ["Co", "2a", 0.75, 0.25, 0], ["Si", "2c", 0.25, 0.25, 0.7914]], "relaxed_in": "r²SCAN", "starting_structure": "a calculated one from the Alexandria database"}, "values": {"sites": {"Mg": {"Vzz_1e21_V_per_m2": -1.06, "asymmetry": 0.0, "isotope": "25Mg", "quadrupole_coupling_size_MHz": 5.1, "highest_NQR_line_MHz": 1.53}, "Co": {"Vzz_1e21_V_per_m2": -2.39, "asymmetry": 0.0, "Vzz_axis": "along c", "isotope": "59Co", "quadrupole_coupling_size_MHz": 24.3, "highest_NQR_line_MHz": 5.21}, "Si": {"Vzz_1e21_V_per_m2": -0.16, "asymmetry": 0.0}}}, "ground_state": {"method": "r²SCAN", "program": "dft", "energy_above_hull_meV_per_atom": 1, "magnetic_order": "none"}, "notes_on_the_results": {"notes": ["By Löwdin's projections, Co's d orbitals hold 8.10 electrons, and dxy + dx²−y² − (dxz + dyz)/2 − dz² is −0.20, with z along the axis of Vzz. These counts move charge from anions to cations, so they compare only between sites with like neighbours, and to about 0.03 electron. A positive imbalance makes Vzz more positive, but uneven p orbitals, which aren't counted, often outweigh it.", "At Mg and Si, a coarser mesh of k-points may change the gradient by up to a quarter, or by 0.04 × 10²¹ V/m² where it is small."]}, "run_times": {"this_property": ["r²SCAN single point with electric field gradients (6 atoms, 4,356 k-points): 8 s on 16 vCPUs (AMD EPYC).", "r²SCAN single point with electric field gradients (6 atoms, 2,016 k-points): 10 s on 4 vCPUs (AMD EPYC).", "r²SCAN single point (6 atoms, 968 k-points): 12 s on 4 vCPUs (AMD EPYC).", "Together these used 3.6 vCPU-minutes."]}}